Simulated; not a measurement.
{"fragment": "I2", "formula": "I2", "face": "tetragonal MoSi₂(110)", "about": "Part of a network of reactions for the thermal atomic layer deposition of MoSi2 on itself. The slab was cut from the crystal at rev-vdW-DF2's lattice (a = 3.215, c = 7.867 Å), and is 6.8 Å thick, with its lowest 50% of atoms held and Mo and Si outermost. In rev-vdW-DF2 its surface energy is 8% above that of the lowest face that was tried, (112), at chemical potentials midway between those of the film's equilibria with its two neighbouring solids. In rev-vdW-DF2's tests of this slab with Cl, CO and an adatom, a finer k-mesh than the energies' moved an energy of adsorption by up to 0.005 eV (0.2%), a wider cell (where the site was the same) by 0.007 eV (0.3%), and more held layers by 0.04 eV (2.1%), where the percentages are of those energies' mean size. The film is taken to be this form of the crystal, though it may grow in another, or be amorphous.", "method": "Plane-wave PAW DFT. rev-vdW-DF2 made the structures and vibrations, from starts that learned potentials proposed, and r²SCAN+rVV10, optB88-vdW and RPBE are single points on those structures. optB88-vdW is close kin to rev-vdW-DF2, so their agreement shows little, and RPBE has no dispersion, so it binds large fragments too weakly. A star marks what is adsorbed. Each fragment is alone in its cell on a clean face, where a film that grows is crowded and rough. Energies are electronic, with no zero-point energy unless they say so. The slab is Mo28Si56, with its lowest 42 atoms held, in a cell of 1.25 nm² by 25 Å, with a dipole correction. Its k-mesh is 2×2 shifted for structures and 3×3 for energies, which are extrapolated from a Gaussian smearing of 0.2 eV. Each energy had a search for lower electronic states. rev-vdW-DF2's also tested for a magnet, and the other methods have spin only where it found one. Free molecules and solids were relaxed in rev-vdW-DF2 too, in cells and meshes of their own, and each method has one cutoff for them and the slab. Atoms count as bonded within 1.22 times the sum of their covalent radii plus 0.1 Å, and hollows of different stacking aren't told apart. Wavenumbers are with the slab held still, so by the reduced mass the stretch of a bond to one of its atoms is too low, by up to about half where that atom is much the lighter.", "search": "The learned potential PET-MAD relaxed 40 starts, which were made by docking it at random sites. It then tried 16 changes to the lowest. Another learned potential relaxed 48 more starts. DFT relaxed 2 of the proposed structures.", "known_errors": ["Against 9 binding energies of H, O and small molecules on Ru, Rh and Ir, derived from measurements, the mean absolute error was 0.33 eV (29% of the mean size) in rev-vdW-DF2, 0.49 (43%) in r²SCAN+rVV10, 0.33 (29%) in optB88-vdW and 0.29 (25%) in RPBE. In rev-vdW-DF2, all of them were too strong. RPBE's error is mostly that of NH₃ and two alkanes, which it binds too weakly or not at all. In rev-vdW-DF2, 7 differences between them of over 0.2 eV (0.61 on average) were 25% off, and 100% had the right sign. So rev-vdW-DF2 missed our pass mark (0.2 eV and 25%, with differences under 50% off and 85% right in sign). Trends between faces are barely tested. No measured case had a halogen, a precursor or a large ligand, or was on Mo or a compound.", "A random 75 early fragments were searched again, about three times as hard and from another seed. In rev-vdW-DF2 that found a state over 0.1 eV lower (3% of a mean formation energy) in 6 of them, by at most 0.8 eV. The larger ones among them had had about 50 to 65 starts on PET-MAD, where later ones have 112."], "first_starts_that_became_something_else_on_PET-MAD": {"2 I*": 38}, "outcome": "No minimum was found in which it stays whole. In rev-vdW-DF2 the lowest of its starts relaxed to 2 I*.", "run_times": ["a search for a fragment's poses with the learned potential PET-MAD (86 atoms): 364 s on 16 vCPUs (Intel Xeon).", "relaxations with a learned potential, and not DFT (86 atoms): 7 s on one shared H100.", "rev-vdW-DF2 relaxation of a slab, 3 runs (84 to 86 atoms): 23 to 479 s each on 16 vCPUs (AMD EPYC, Intel Xeon).", "rev-vdW-DF2 single point on a slab, with a search for lower electronic states, 2 runs (84 atoms): 23 to 313 s each on 16 vCPUs (AMD EPYC).", "r²SCAN+rVV10 single point on a slab, with a search for lower electronic states (84 atoms): 89 s on 16 vCPUs (AMD EPYC).", "optB88-vdW single point on a slab, with a search for lower electronic states (84 atoms): 34 s on 16 vCPUs (AMD EPYC).", "RPBE single point on a slab, with a search for lower electronic states (84 atoms): 37 s on 16 vCPUs (AMD EPYC)."]}